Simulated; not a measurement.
{"formula": "Li2SeO4·H2O", "space_group": "P2_1", "property": "Seebeck coefficient against doping and temperature", "of": {"carriers": "electrons"}, "method": {"name": "Boltzmann equation at a constant relaxation time, on r²SCAN's bands with spin–orbit coupling", "program": "The DFT code and BoltzTraP2 26.3.1", "known_error": "In our only tests with gaps over 1 eV in r²SCAN, on three oxides and TiCoSb, whose gaps reach 2.2 eV, it fell short of all 14 measured coefficients, typically by a third. Our checks add no k-points between the lines that a note describes, so a value can occasionally be off by several times what they show, above all where many bands cross near an edge, as in a supercell."}, "notes": ["Each mass is that of one parabolic band with as many electrons and the same conductivity or Seebeck coefficient.", "The values without an axis are for grains of all orientations side by side. In so low a symmetry the axes are the conductivity's principal ones, which are found anew at each doping and temperature.", "While one sign of carrier conducts, the coefficient depends on how the relaxation time changes with energy, and not on its length. The second set of values has scattering in proportion to the density of states, which in doped crystals missed measurements by more, nearly always falling short, and sometimes had the wrong sign.", "The highest power factor is sought among the dopings of 10¹⁷ to 10²¹ per cm³ that give the coefficient the carriers' own sign, and leave the Fermi level within 0.5 eV of the gap.", "Doping only moves the Fermi level in the static crystal's bands, which is crude at 10²¹ per cm³. Phonon drag and polarons are left out, and whether the crystal can be so doped or so heated isn't calculated.", "The remaining notes are on the crystal's structure and ground state.", "The gap in r²SCAN is typically 20 to 30% too narrow, by our tests."], "values": {"net_doping_per_cm3": [1e+18, 1e+19, 1e+20, 1e+21], "seebeck_coefficient_microvolt_per_K": {"300 K": [-449, -255, -94, -21], "600 K": [-540, -343, -160, -41], "900 K": [-593, -396, -206, -60]}, "seebeck_coefficient_with_scattering_by_density_of_states_microvolt_per_K": {"300 K": [-402, -210, -62, -2], "600 K": [-489, -293, -115, -7], "900 K": [-539, -342, -154, -15]}, "seebeck_coefficient_by_axis_microvolt_per_K": {"best conducting": {"300 K": [-449, -255, -94, -24], "600 K": [-540, -344, -161, -47], "900 K": [-595, -398, -208, -68]}, "second": {"300 K": [-449, -255, -94, -23], "600 K": [-540, -343, -160, -45], "900 K": [-594, -396, -207, -65]}, "third": {"300 K": [-448, -255, -93, -16], "600 K": [-539, -342, -159, -28], "900 K": [-590, -392, -202, -42]}}, "conductivity_over_relaxation_time_1e18_per_ohm_m_s": {"300 K": [0.039, 0.39, 3.7, 27], "600 K": [0.037, 0.37, 3.5, 26], "900 K": [0.035, 0.34, 3.3, 25]}, "conductivity_over_relaxation_time_by_axis_1e18_per_ohm_m_s": {"best conducting": {"300 K": [0.042, 0.41, 4.0, 30], "600 K": [0.039, 0.39, 3.8, 30], "900 K": [0.037, 0.37, 3.6, 28]}, "second": {"300 K": [0.039, 0.39, 3.7, 28], "600 K": [0.037, 0.37, 3.6, 27], "900 K": [0.035, 0.35, 3.4, 26]}, "third": {"300 K": [0.035, 0.35, 3.3, 24], "600 K": [0.033, 0.33, 3.2, 22], "900 K": [0.031, 0.31, 3.0, 20]}}, "fermi_level_above_the_conduction_band_bottom_eV": {"300 K": [-0.07, 0.0, 0.1, 0.43], "600 K": [-0.2, -0.07, 0.08, 0.42], "900 K": [-0.35, -0.16, 0.04, 0.41]}, "conductivity_mass_in_electron_masses": {"300 K": [0.73, 0.73, 0.77, 1.0], "600 K": [0.77, 0.77, 0.8, 1.1], "900 K": [0.82, 0.82, 0.85, 1.1]}, "seebeck_mass_in_electron_masses": {"300 K": [0.71, 0.71, 0.72, 0.71], "600 K": [0.72, 0.72, 0.72, 0.69], "900 K": [0.72, 0.72, 0.73, 0.68]}, "highest_power_factor_over_relaxation_time_1e10_W_per_m_K2_s": {"300 K": 3.4, "600 K": 9.2, "900 K": 15}, "doping_at_that_power_factor_per_cm3": {"300 K": 5e+19, "600 K": 1e+20, "900 K": 2e+20}, "seebeck_coefficient_at_that_power_factor_microvolt_per_K": {"300 K": -132, "600 K": -137, "900 K": -150}, "gap_of_these_bands_eV": 5.1}, "structure": {"cell": {"a": 5.588, "b": 4.98, "c": 8.411, "beta": 107.28}, "sites": [["Li", "2a", 0.0607, 0, 0.3975], ["Li", "2a", 0.1843, 0.5114, 0.003], ["H", "2a", 0.4574, 0.8762, 0.3215], ["H", "2a", 0.5086, 0.115, 0.4509], ["Se", "2a", 0.2175, 0.012, 0.7924], ["O", "2a", 0.0542, 0.1336, 0.6107], ["O", "2a", 0.109, 0.1399, 0.9379], ["O", "2a", 0.1795, 0.6835, 0.7894], ["O", "2a", 0.4085, 0.9549, 0.4133], ["O", "2a", 0.4884, 0.5957, 0.1738]], "relaxed_in": "r²SCAN", "starting_structure": "a measured one from the Crystallography Open Database"}, "ground_state": {"method": "r²SCAN", "program": "dft", "energy_above_hull_meV_per_atom": 2, "magnetic_order": "none"}, "notes_on_the_results": {"notes": ["The bands have a gap of 5.10 eV, against a gap of 5.10 eV without spin–orbit coupling.", "Within 0.3 eV of their bottom, the conduction bands have minima at Γ (one valley).", "The sums count the calculated bands' states within 1.2 eV of the band edges, with BoltzTraP2's limit on the Fermi function's argument (fd._FD_XMAX) set to 60. For the second set, our script finds the mean squared velocity at each energy in bins of 0.005 meV, on up to eight randomly shifted k-meshes.", "BoltzTraP2 interpolated the bands from 399 k-points that symmetry leaves distinct, and misses further points near the edges by about 1 meV. The crystal's lattice planes lie up to 8.0 Å apart, so each k-point near a band edge was put on a line of 16 across the zone, at right angles to those planes. As a check, the sums were repeated with lines of half as many, and with a Fourier series that is smoother from one line to the next, each time with other random shifts. That changes the given tables of Seebeck coefficients and conductivities by 1% or less, with a coefficient's size taken as at least 86 μV/K and at most 500."]}, "run_times": {"this_property": ["r²SCAN+SOC single point with band energies, 2 runs (20 atoms, 48 k-points): 36 s (bands at 63 k-points) and 55 s (bands at 73 k-points) on 16 vCPUs (Intel Xeon).", "r²SCAN+SOC single point with band energies, 2 runs (20 atoms, 48 k-points): 1.8 min (bands at 151 k-points) and 2.1 min (bands at 150 k-points) on 16 vCPUs (Intel Xeon).", "BoltzTraP2, band interpolation and Boltzmann transport, 3 runs (20 atoms, 28 bands): from 55 s to 72 s (both of those: 399 irreducible k-points) on 4 vCPUs (AMD EPYC), summing to 3.1 min.", "BoltzTraP2, band interpolation and search for valleys (20 atoms, 28 bands, 104 irreducible k-points): 3 s on 4 vCPUs (AMD EPYC).", "Together these used 1.7 vCPU-hours."]}}